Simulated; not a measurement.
{"formula": "CaLa2ScTe4", "space_group": "P2/m", "property": "electric field gradients and quadrupole couplings", "method": {"name": "r²SCAN+rVV10", "program": "dft", "known_error": "In our tests on 74 crystals, 83 quadrupole couplings of various elements lay typically 10% from the measured ones, and within 25% four times in five, though small ones can be far off."}, "notes": ["The gradients are for atoms at rest. Vzz is the tensor's principal value of largest size. A coupling is the size of eQVzz/h, for the isotope's tabulated quadrupole moment Q (Stone, IAEA, INDC(NDS)-0833, 2021). A site's number counts its element's sites in the structure's order.", "Spin–orbit coupling is left out, which can move the gradients at and beside Te. In our tests it moved some heavy elements' by next to nothing, and Bi's in Bi₂Se₃ by over half."], "caution": "Some of these results are doubtful; see the notes after them.", "structure": {"cell": {"a": 7.646, "b": 4.403, "c": 7.758, "beta": 109.15}, "sites": [["Ca", "1a", 0, 0, 0], ["La", "1f", 0, 0.5, 0.5], ["La", "1g", 0.5, 0, 0.5], ["Sc", "1e", 0.5, 0.5, 0], ["Te", "2m", 0.2659, 0, 0.7749], ["Te", "2n", 0.2515, 0.5, 0.2304]], "relaxed_in": "r²SCAN+rVV10", "starting_structure": "a calculated one from the Alexandria database"}, "values": {"sites": {"Ca": {"Vzz_1e21_V_per_m2": 0.13, "asymmetry": 0.1, "isotope": "43Ca", "quadrupole_coupling_size_MHz": 0.13, "highest_NQR_line_MHz": 0.028}, "La1": {"Vzz_1e21_V_per_m2": -0.35, "asymmetry": 0.77, "isotope": "139La", "quadrupole_coupling_size_MHz": 1.74, "highest_NQR_line_MHz": 0.349}, "La2": {"Vzz_1e21_V_per_m2": -1.11, "asymmetry": 0.01, "isotope": "139La", "quadrupole_coupling_size_MHz": 5.54, "highest_NQR_line_MHz": 1.19}, "Sc": {"Vzz_1e21_V_per_m2": -0.17, "asymmetry": 0.53, "Vzz_axis": "at 45° to its shortest bond (to Te)", "isotope": "45Sc", "quadrupole_coupling_size_MHz": 0.908, "highest_NQR_line_MHz": 0.189}, "Te1": {"Vzz_1e21_V_per_m2": -5.85, "asymmetry": 0.1}, "Te2": {"Vzz_1e21_V_per_m2": 6.12, "asymmetry": 0.11}}}, "ground_state": {"method": "r²SCAN+rVV10", "program": "dft", "energy_above_hull_meV_per_atom": 63, "magnetic_order": "none"}, "notes_on_the_results": {"notes": ["At Sc, a coarser mesh of k-points changes the gradient by 9%.", "At Ca, La1, La2, Te1 and Te2, a coarser mesh of k-points may change the gradient by up to a quarter, or by 0.04 × 10²¹ V/m² where it is small."]}, "run_times": {"this_property": ["r²SCAN+rVV10 single point with electric field gradients, 2 runs (8 atoms): 24 s (770 k-points) and 36 s (1,620 k-points) on 16 vCPUs (AMD EPYC)."]}}